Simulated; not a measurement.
{"formula": "RbIn(PO4)(OH)", "space_group": "P4_32_12", "property": "effective masses", "method": {"name": "r²SCAN without spin–orbit coupling or phonons, as the bare bands' conductivity masses, averaged over each edge's carriers at 300 K", "program": "The DFT code and BoltzTraP2 26.3.1", "known_error": "We have no test on bands as narrow as its holes', whose masses depend strongly on the functional, and whose real carriers often hop as small polarons, while in our tests the electrons' masses of 12 semiconductors were 8% off HSE06's."}, "notes": ["A carrier's mass is the harmonic mean over directions.", "The distance to the next band is the least at one k-point, among the states within 0.1 eV of the edge.", "A density-of-states mass gives the effective density of states at 300 K, and can lie under the conductivity mass where a band isn't parabolic.", "The remaining notes are on the crystal's structure and ground state.", "The gap in r²SCAN is typically 20 to 30% too narrow, by our tests."], "values": {"electron_mass_mₑ": 0.46, "electron_masses_by_direction_mₑ": {"in the ab plane": 0.47, "along c": 0.44}, "electron_density_of_states_mass_mₑ": 0.45, "effective_density_of_conduction_states_at_300_K_per_cm3": 7.7e+18, "conduction_bottom_at": "Γ", "distance_to_the_next_conduction_band_eV": 1.27, "hole_mass_mₑ": 26, "hole_masses_by_direction_mₑ": {"in the ab plane": 25, "along c": 27}, "hole_density_of_states_mass_mₑ": 16, "effective_density_of_valence_states_at_300_K_per_cm3": 1.6e+21, "valence_top_at": "Γ", "distance_to_the_next_valence_band_eV": 0.0}, "structure": {"cell": {"a": 9.419, "c": 11.254}, "sites": [["Rb", "8b", 0.0169, 0.3148, 0.4561], ["In", "4a", 0.1525, 0.1525, 0], ["In", "4a", 0.5984, 0.5984, 0], ["H", "8b", 0.0513, 0.8815, 0.6544], ["P", "8b", 0.1597, 0.6847, 0.4964], ["O", "8b", 0.0023, 0.3277, 0.0099], ["O", "8b", 0.0118, 0.046, 0.124], ["O", "8b", 0.0372, 0.2795, 0.7182], ["O", "8b", 0.1994, 0.7854, 0.3925], ["O", "8b", 0.225, 0.7486, 0.6109]], "relaxed_in": "r²SCAN", "starting_structure": "a measured one from the Crystallography Open Database"}, "ground_state": {"method": "r²SCAN", "program": "dft", "energy_above_hull_meV_per_atom": 0, "magnetic_order": "none"}, "run_times": {"this_property": ["r²SCAN single point with band energies, 6 runs (72 atoms, 18 k-points): from 17 s (bands at 1 k-point) to 7.5 min (bands at 320 k-points) on 16 vCPUs (AMD EPYC), summing to 17 min.", "BoltzTraP2, band interpolation and Boltzmann transport (72 atoms, 21 bands, 97 irreducible k-points): 3 s on 4 vCPUs (AMD EPYC).", "Together these used 4.6 vCPU-hours."]}}